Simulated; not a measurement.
{"formula": "Zn3GaAlSe6", "space_group": "R3", "property": "point defect", "of": {"defect": "N on Se's site", "site": ["Se", "9b", 0.0005, 0.3363, 0.127]}, "method": {"name": "r²SCAN supercell at one k-point, searched from several starting structures in PBEsol, corrected for its size, and set against HSE06's band edges", "program": "VASP 6.6.1, with our DFT code for the band edges and the permittivity, and pydefect 0.10.1 for the correction", "known_error": "Twenty-four acceptors' levels were 0.26 eV from measured ones on average, and mostly too deep, and localised holes were up to 0.8 eV too deep; formation energies were 0.5 eV off for Schottky and Frenkel pairs, nearly all in halides, and a like calculation of neutral oxygen vacancies was 0.8 eV off."}, "notes": ["N₂ is taken as no richer than at 1000 K and 1 bar, and all else is at 0 K.", "The remaining notes are on the crystal's structure and ground state.", "The gap in r²SCAN is typically 20 to 30% too narrow, by our tests."], "caution": "Some of these results are doubtful; see the notes after them.", "values": {"host_band_gap_eV": 2.58, "stable_charges": [0, -1], "further_charges_may_be_stable": true, "transition_levels": [{"charges": "0/-1", "above_valence_band_eV": 0.5, "below_conduction_band_eV": 2.08, "kind": "hole localised at the defect"}], "formation_energy_with_fermi_level_at_valence_band_top_eV": {"0": 3.05, "-1": 3.56}, "formation_energy_with_fermi_level_in_mid_gap_eV": 2.27, "growth_for_these_energies": {"favours_the_defect": "most", "chemical_potentials_from_elements_at_0_K_eV": {"N": -1.03, "Se": -0.26}, "in_equilibrium_with": ["the phases into which the crystal would decompose, in its place", "N₂ gas at 1000 K and 1 bar", "solid ZnSe from the Materials Project", "solid ZnAl₂Se₄ from the Materials Project", "solid AlN from the Materials Project"]}, "unpaired_electrons": {"0": 1, "-1": 0}, "capture_of_a_carrier": {"charge_before": 0, "captures": "electron", "zero_phonon_line_eV": 2.08, "relaxation_energy_eV": 0.49, "mean_phonon_energy_meV": 23, "huang_rhys_factor": 21.6, "classical_barrier_to_nonradiative_capture_eV": 1.29, "emission_peak_if_radiative_eV": 1.59, "emission_width_at_300_K_eV": 0.39}}, "structure": {"cell": {"a": 6.867, "c": 19.354}, "sites": [["Zn", "9b", 0.0057, 0.3154, 0], ["Ga", "3a", 0, 0, 0.1647], ["Al", "3a", 0, 0, 0.5006], ["Se", "3a", 0, 0, 0.2907], ["Se", "3a", 0, 0, 0.6261], ["Se", "3a", 0, 0, 0.9478], ["Se", "9b", 0.0005, 0.3363, 0.127]], "relaxed_in": "r²SCAN", "starting_structure": "a calculated one, made by putting other elements into a structure from the Materials Project or the Crystallography Open Database and relaxing it with the learned potential PET-OMat"}, "ground_state": {"method": "r²SCAN", "program": "our DFT code", "energy_above_hull_meV_per_atom": 22, "magnetic_order": "none"}, "notes_on_the_results": {"notes": ["Charges from +1 to −1 were calculated, in a supercell of 55 atoms whose images lie 10.2 Å apart. There, at one mean-value k-point, away from Γ, VASP relaxed twelve defect structures with PBEsol, and then, with r²SCAN, the best at each charge that the defect held. A relaxation stops, often at its first step in the second functional, once it is predicted to gain under 4 meV more in the first or 8 meV in the second, and that gain is counted. One that runs out of steps may have up to 50 meV left. The size correction (after Kumagai and Oba) uses a static permittivity of 9.0 to 9.7 by axis. Of three sites it is on the one that is lowest at a charge of −1, by 0.27 and 0.28 eV in PBEsol. Its other charges were started only there, and on another site its levels may differ. Of the four sites that Se has, only three were calculated.", "Aligned by the mean electrostatic potential, HSE06's valence-band top lies 0.32 eV below r²SCAN's, and its conduction-band bottom 0.18 eV above r²SCAN's, whose gap is 2.09 eV with the supercell's settings. Unless it is said below, a deep level stays put while those edges move, so its depth changes by that edge's shift.", "At the level (0/−1) the hole is localised on a single Se (one with 3 Zn neighbours). Its energy is taken from the orbital that it empties, in the distorted cell with that orbital filled, since r²SCAN would spread it out, and moves with the valence-band top from r²SCAN to HSE06. It isn't known whether the defect can turn positive, since no starting structure put a second hole into the first one's distortion.", "At a charge of −1, it has 1 Al at 1.80 Å, 1 Ga at 1.86 Å and 1 Zn at 1.93 Å, where Se had 1 Al at 2.41 Å, 1 Ga at 2.42 Å and 1 Zn at 2.46 Å, and lies 0.6 Å off the site. At a charge of 0 the defect has the localised hole. 59% of its orbital is on one Se, with 18% in all on two more Se nearby. The first Se's 3 bonds to Zn, of 2.38 to 2.41 Å, lengthen by between 0.05 and 0.08 Å. The Se moves 0.35 Å relative to those neighbours.", "These energies put the crystal 22 meV per atom above its competing phases of other formulas, which is within the functional's error, so it is taken as level with them, which narrows the chemical potentials' range or fixes them.", "At a charge of 0 the defect can capture an electron from the conduction-band bottom, which frees 2.08 eV. The atoms then move, by 4.6 amu^½ Å in mass-weighted distance, and give 0.49 eV to phonons, so the emission peaks at 1.59 eV. Of that relaxation, 0.11 eV is the correction for the cell's size, mostly for the ions' polarisation beyond it. The motion and its forces are only those within the cell. By the forces that set off that motion, the phonons' mean energy is 23 meV, and so the Huang–Rhys factor is 22. That makes the band 0.25 eV wide at half its height in the cold, and 0.39 eV at 300 K. The two states' parabolas cross 1.3 eV up, which is the classical barrier to capture without light. Any error in HSE06's gap passes into these energies. Stiff modes rule the phonons' mean energy, so the Huang–Rhys factor is a lower bound. In our tests in GaN, this method's emission peaks were 0.15 to 0.9 eV too low.", "With the Fermi level at the valence-band top, the formation energy is 4.49 eV at a charge of +1. By these runs that charge is never stable, and in a larger cell the defect may not keep it.", "Only the nearest neighbours are listed, so longer bonds may be left out. HSE06 often makes so wide a gap too narrow, by a few tenths of an eV or, in the widest, by over 2 eV, so levels may lie further from one edge or both than is given, and one just inside the true gap may be missed. The edges' error also passes into the formation energies of charged states, and of those with a shallow or localised carrier."]}, "run_times": {"this_property": ["Our DFT code, r²SCAN single point (11 atoms, 50 k-points): 6 s on 4 vCPUs (AMD EPYC).", "Our DFT code, HSE06 single point with band energies (11 atoms, 50 k-points, bands at 2 k-points): 2.1 min on 16 vCPUs (Intel Xeon).", "Our DFT code, r²SCAN single point with band energies (11 atoms, 81 k-points, bands at 4 k-points): 8 s on 4 vCPUs (AMD EPYC).", "Our DFT code, r²SCAN DFPT Γ-point phonons, permittivity and Born charges with their ground state (11 atoms, 4×4×4 k-mesh, further k-points of its own for the field's response): 84 s on 16 vCPUs (AMD EPYC).", "pydefect, finite-size charge corrections, 19 runs: 2 to 3 s each on 4 vCPUs, summing to 41 s.", "Its runs, timed or not, include those on the perfect crystal, and any on an element, but not those behind its hull of competing phases."]}}